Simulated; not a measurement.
{"formula": "Sb", "space_group": "R-3m", "property": "relaxed structure and ground state", "method": {"name": "LDA", "program": "dft", "in_general": "The crystal is relaxed with density functional theory in a plane-wave PAW code, using LDA, the local density approximation, with spin. DFT starts from a learned potential's guess (PET-MAD or PET-OMat) where that lies near the starting structure, and from the starting structure too where the guess goes far. A few collinear magnetic orders are tried wherever a moment survives, and the relaxation keeps the starting symmetry unless such an order lowers it. All this is at 0 K, for perfectly ordered crystals, without zero-point energy, spin–orbit coupling, a Hubbard U or long-range dispersion forces."}, "values": {"volume_Å3_per_atom": 29.14, "density_g_per_cm3": 6.94, "formation_energy_eV_per_atom": 0.0, "band_gap_eV": 0.0, "magnetic_order": "none"}, "structure": {"cell": {"a": 4.293, "c": 10.952}, "sites": [["Sb", "6c", 0, 0, 0.2361]], "relaxed_in": "LDA", "starting_structure": "a measured one from the Crystallography Open Database", "before_relaxation": {"space_group": "R-3m", "cell": {"a": 4.308, "c": 11.274}, "sites": [["Sb", "6c", 0, 0, 0.2335]]}}, "measured": ["Measured at 299 K: a = 4.308 Å and c = 11.274 Å (Schiferl and Barrett, Journal of Applied Crystallography, 1969; COD 9009655). The relaxed volume is 3.5% smaller. In the measured cell, the relaxed fractional coordinates put every atom within 0.03 Å of its measured place."], "notes_on_the_results": {"notes": ["Relaxed Sb: space group R-3m, 2 atoms in the primitive cell, 29.14 Å³ per atom, 6.94 g/cm³", "Neighbours: Sb has 6 Sb (3 at 2.91 and 3 at 3.27 Å) [octahedron, uneven bonds, angles 82 to 95°].", "Formation energy: 0.000 eV per atom, from rhombohedral Sb (space group R-3m).", "Magnetism: no moments survive from a start with parallel spins.", "Band gap (LDA): none, as the valence and conduction bands overlap, by at least 0.37 eV. The density of states at the Fermi level, averaged over about 0.1 eV, is 0.11 per eV per atom."]}, "run_times": {"this_calculation": ["LDA single point (2 atoms, 162 k-points, spin-polarised): 2 s on 4 vCPUs (Intel Xeon).", "LDA relaxation, 3 runs (2 atoms): from 9 s (7×7×7 k-mesh, 8 steps) to 35 s (3,584 k-points, 6 steps) on 4 vCPUs (Intel Xeon), summing to 55 s.", "LDA single point with band energies, 4 runs (2 atoms, 9×9×9 k-mesh): from 2 s (bands at 57 k-points) to 16 s (bands at 1,315 k-points) on 4 vCPUs (Intel Xeon), summing to 26 s.", "Together these used 5.5 vCPU-minutes."]}}